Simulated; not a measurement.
{"formula": "SrBiSb", "space_group": "P2_1/m", "property": "relaxed structure and formation energy", "method": {"name": "r²SCAN+rVV10", "program": "dft"}, "notes": ["A learned potential took the relaxation's first steps, and DFT finished it. No distortion of lower symmetry was looked for, except any that an order of spins or orbitals brings, so the crystal may be unstable against one.", "The values with spin–orbit coupling rest on a further run, with no atom moved. All the others leave it out.", "The hull is built from a list of measured and predicted phases of these elements, in the same method. Most of those were relaxed by a learned potential and then loosely by DFT, which in a few left the potential's cell as it was.", "Without spin–orbit coupling, which lowers free atoms of Tl, Pb, Bi and Po, the cohesive energy is too high.", "The states at the Fermi level are averaged over about 0.1 eV."], "values": {"formation_energy_eV_per_atom": -0.777, "energy_above_hull_meV_per_atom": 4, "cohesive_energy_eV_per_atom": 3.21, "band_gap_eV": 0.0, "states_at_fermi_level_per_eV_per_atom": 0.16, "unenhanced_sommerfeld_coefficient_mJ_per_K2_per_mol_of_atoms": 0.39, "density_g_per_cm3": 7.09, "volume_Å3_per_atom": 32.65, "magnetic_order": "none", "formation_energy_with_spin_orbit_eV_per_atom": -0.778, "band_gap_with_spin_orbit_eV": 0.0, "states_at_fermi_level_with_spin_orbit_per_eV_per_atom": 0.16, "dimensions_of_bonding": 3, "is_polar": false, "nearest_neighbours_Å": {"Sb–Sb": 2.98, "Bi–Bi": 3.08, "Sr–Sb": 3.41}, "neighbours": {"Sr": "6 Sb (4 at 3.41, 1 at 3.72 and 1 at 3.76 Å) and 4 Bi (1 at 3.47, 1 at 3.53 and 2 at 3.63 Å)", "Bi": "4 Bi (2 at 3.08 and 2 at 3.59 Å, the nearest two 92° apart) and 4 Sr (1 at 3.47, 1 at 3.53 and 2 at 3.63 Å)", "Sb": "2 Sb at 2.98 Å (96° apart) and 6 Sr (4 at 3.41, 1 at 3.72 and 1 at 3.76 Å)"}, "lowest_mixture_of_other_formulas": [{"formula": "Sr2Sb3", "space_group": "P2_1/c", "share_of_atoms": 0.556, "formation_energy_eV_per_atom": -0.97, "structure_is_from": "the Materials Project"}, {"formula": "SrBi2", "space_group": "P2_1/m", "share_of_atoms": 0.333, "formation_energy_eV_per_atom": -0.726, "structure_is_by_analogy": true}, {"formula": "Bi", "share_of_atoms": 0.111}], "energy_above_that_mixture_meV_per_atom": 4}, "structure": {"cell": {"a": 4.909, "b": 4.427, "c": 9.272, "beta": 103.52}, "sites": [["Sr", "2e", 0.0926, 0.25, 0.203], ["Bi", "2e", 0.7063, 0.25, 0.4801], ["Sb", "2e", 0.4479, 0.25, 0.8895]], "relaxed_in": "r²SCAN+rVV10", "before_relaxation": {"source": "a calculated one, made by putting other elements into a structure from the Materials Project or the Crystallography Open Database and relaxing it with the learned potential PET-OMat", "space_group": "P2_1/m", "cell": {"a": 4.937, "b": 4.532, "c": 9.272, "beta": 104.21}, "sites": [["Sr", "2e", 0.0885, 0.25, 0.1974], ["Bi", "2e", 0.7099, 0.25, 0.4783], ["Sb", "2e", 0.4522, 0.25, 0.8897]]}}, "notes_on_the_results": {"notes": ["The formation energy is relative to fcc Sr (ferromagnetic in r²SCAN+rVV10, unlike the real metal; the moments lower that metal by about 8 meV per Sr atom), rhombohedral Bi and rhombohedral Sb.", "Another structure of this formula, one from Alexandria in space group Cmcm, lies 4 meV per atom above the crystal, which counts as a tie, and has nearly the same volume.", "No moments survive from a start with parallel spins.", "It has no gap, as the valence and conduction bands overlap, by at least 0.30 eV.", "With spin–orbit coupling it has no gap, as the valence and conduction bands overlap by at least 0.11 eV. Without it there is none, as they overlap by at least 0.30 eV. The two overlaps come from different k-points, so a change in them needn't all be the coupling's."], "on_the_method": {"known_error": "On compounds with a large volume per atom in our tests, it missed measured formation enthalpies by 0.06 eV per atom and volumes by 1.7% on average. Its competing phases and elements may have used any of our builds. Put on one zero, their energies agreed within 0.13 meV per atom in nine of ten, but about one magnetic run in fifty ended in another state."}}, "run_times": {"relaxation_and_ground_state": ["r²SCAN+rVV10 single point, 3 runs (6 atoms): from 7 s (168 k-points, light settings) to 29 s (480 k-points) on 4 vCPUs, summing to 49 s.", "r²SCAN+rVV10 single point (6 atoms, 168 k-points, spin-polarised, light settings): 9 s on 16 vCPUs (Intel Xeon 6975P-C).", "r²SCAN+rVV10 relaxation (6 atoms, 196 k-points, 8 steps): 23 s on 4 vCPUs (AMD EPYC 9R45).", "r²SCAN+rVV10 single point with band energies, 4 runs (6 atoms, 252 k-points): from 18 s (bands at 70 k-points) to 64 s (bands at 1,086 k-points) on 4 vCPUs (Intel Xeon), summing to 2.6 min.", "r²SCAN+rVV10 single point with density of states (6 atoms, 96 k-points, 768-point k-mesh for the density of states): 19 s on 4 vCPUs (Intel Xeon 6975P-C).", "r²SCAN+rVV10+SOC single point with density of states (6 atoms, 96 k-points, 768-point k-mesh for the density of states): 9 s on one H100 GPU.", "r²SCAN+rVV10+SOC single point with band energies (6 atoms, 96 k-points, bands at 15 k-points): 36 s on 4 vCPUs (Intel Xeon Platinum 8375C).", "Together these used 21 vCPU-minutes and 9 s of an H100."]}}